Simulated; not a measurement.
{"series": "Ti in place of Al at the interfaces of RuAl (CsCl type)", "what_changes": "the other material or the faces that meet", "about": "These values are gathered from the members' own records, and the series may have further members that aren't given here. A pair of members is compared in the methods that have both. The methods disagree on it if two put it in opposite orders, each by more than any stated margin, and it's otherwise too close to tell if one is within that margin. Signs are counted likewise. A percentage is null where the mean size is within the margin. Agreement between methods doesn't show that they're right.", "quantities": [{"quantity": "segregation energy, in eV: the guest's lowest form at the interface less its lowest in the bulk, so negative where it's bound", "methods_and_checks": ["r²SCAN relaxations, from a learned potential's search, with the other methods as single points on those structures, scaled to their own lattices. They're at 0 K, with one guest in a small periodic cell. A guest is kept to its named sort of site, in the bulk too, though it may prefer another. In our tests on 6 cases at interfaces, twice the area moved the lowest segregation energy by 0.04 eV on average (8% of the mean size, and at most 0.11 eV), and the change in the work of separation by 0.07 eV on average (8% of the mean size, and at most 0.18 eV). Harder searches on other potentials found a form over 0.05 eV lower, in the bulk or at the interface, in none of 20 random cases, and on the faces in 4 of 20. None of those tests had a compound wire or SiO2. Too few measurements could be compared to pass or fail our segregation energies at interfaces. Against the only one, a loosely measured enthalpy at Al's interface with Al₂O₃, r²SCAN bound the guest too weakly, by 57% of the measured size."], "members": [{"member": "coincidence interface of RuAl(110) with N-terminated TiN(111)", "r²SCAN": -0.8, "PBEsol": -0.85, "RPBE": -0.76}, {"member": "coincidence interface of RuAl(110) with Si-terminated 3C-SiC(111)", "note": "In r²SCAN, at the interface, the cell without the guest is magnetic, which may be an artefact.", "r²SCAN": -0.04, "PBEsol": -0.04, "RPBE": -0.06}, {"member": "coincidence interface of RuAl(110) with Ti-terminated TiN(111)", "r²SCAN": 0.03, "PBEsol": 0.02, "RPBE": 0.01}, {"member": "coincidence interface of RuAl(110) with Ta-terminated WC-type TaN(0001)", "r²SCAN": 0.03, "PBEsol": 0.01, "RPBE": 0.0}, {"member": "metastable form of the coincidence interface of RuAl(110) with O-terminated α-quartz SiO2(0001)", "note": "The clean interface is only metastable. In r²SCAN, at the interface, the final single point has forces of up to 0.25 eV/Å, so the form may lie somewhat lower. In r²SCAN and RPBE, at the interface, the cell without the guest is magnetic, which may be an artefact. The clean interface already has Ru on sites of the crystal's Al (0.5 to 2.6 Å from the plane). Sites here are named by their atoms in the clean cell. So a guest or vacancy in such an atom's place is really on the other sublattice, and its binding includes that antisite's removal, while the other element in its place restores the crystal's order.", "r²SCAN": 0.03, "PBEsol": -0.04, "RPBE": 0.01}, {"member": "coincidence interface of RuAl(110) with O-terminated α-quartz SiO2(0001)", "note": "In r²SCAN, at the interface, the final single point has forces of up to 0.26 eV/Å, so the form may lie somewhat lower. In r²SCAN and RPBE, at the interface, the cell without the guest is magnetic, which may be an artefact. The clean interface already has Ru on sites of the crystal's Al (2.4 to 2.6 Å from the plane). Sites here are named by their atoms in the clean cell. So a guest or vacancy in such an atom's place is really on the other sublattice, and its binding includes that antisite's removal, while the other element in its place restores the crystal's order.", "r²SCAN": -0.29, "PBEsol": -0.21, "RPBE": -0.31}], "agreement": {"margin": 0.05, "all methods": {"on_each_member's_sign": {"agree": 2, "disagree": 0, "too_close_to_tell": 4}, "on_each_pair's_order": {"agree": 10, "disagree": 0, "too_close_to_tell": 5}}, "PBEsol against r²SCAN": {"on_each_member's_sign": {"agree": 2, "disagree": 0, "too_close_to_tell": 4}, "on_each_pair's_order": {"agree": 10, "disagree": 0, "too_close_to_tell": 5}, "mean_difference": -0.0117, "mean_absolute_difference_as_percent_of_the_mean_size": 18.9, "mean_absolute_difference_in_changes_between_members_as_percent_of_their_mean_size": 17.6}, "RPBE against r²SCAN": {"on_each_member's_sign": {"agree": 2, "disagree": 0, "too_close_to_tell": 4}, "on_each_pair's_order": {"agree": 12, "disagree": 0, "too_close_to_tell": 3}, "mean_difference": -0.0117, "mean_absolute_difference_as_percent_of_the_mean_size": 12.3, "mean_absolute_difference_in_changes_between_members_as_percent_of_their_mean_size": 6.8}}}, {"quantity": "change in the ideal work of separation, in eV for each guest, when the interface is parted into two free faces, with the guest on the face of the wire", "methods_and_checks": ["r²SCAN relaxations, from a learned potential's search, with the other methods as single points on those structures, scaled to their own lattices. They're at 0 K, with one guest in a small periodic cell. A guest is kept to its named sort of site, in the bulk too, though it may prefer another. In our tests on 6 cases at interfaces, twice the area moved the lowest segregation energy by 0.04 eV on average (8% of the mean size, and at most 0.11 eV), and the change in the work of separation by 0.07 eV on average (8% of the mean size, and at most 0.18 eV). Harder searches on other potentials found a form over 0.05 eV lower, in the bulk or at the interface, in none of 20 random cases, and on the faces in 4 of 20. None of those tests had a compound wire or SiO2. This sort missed its lab check, of the sign of a guest's effect on adhesion. With the guest in the lowest form that counted on either face, r²SCAN (in some cases r²SCAN+rVV10) had the right sign in 12 of 13 cases where it lowers a measured adhesion, and in 6 of 11 where it raises one (3 of 11 before we found values on oxides' faces unsound, and stopped counting them). With the guest kept on the wire's face those were 9 of 13 and 9 of 11. Most of the measurements are loose, and a bare face can be far more reactive than a real one."], "members": [{"member": "coincidence interface of RuAl(110) with N-terminated TiN(111)", "note": "In r²SCAN, on the faces, the cell without the guest is magnetic, which may be an artefact. In r²SCAN, on the faces, the final single point has forces of up to 0.28 eV/Å, so the form may lie somewhat lower.", "r²SCAN": 0.75, "PBEsol": 0.81, "RPBE": 0.71}, {"member": "coincidence interface of RuAl(110) with Si-terminated 3C-SiC(111)", "note": "In r²SCAN, at the interface, the cell without the guest is magnetic, which may be an artefact. In r²SCAN, PBEsol and RPBE, on the faces, the cell without the guest is magnetic, and the guest can change its moments.", "r²SCAN": -0.01, "PBEsol": 0.01, "RPBE": 0.02}, {"member": "coincidence interface of RuAl(110) with Ti-terminated TiN(111)", "note": "In r²SCAN, PBEsol and RPBE, on the faces, the cell without the guest is magnetic, and the guest can change its moments. The clean RuAl parts more easily within itself, so this isn't where the joint would break, and its own atoms may also gain by staying on the other face.", "r²SCAN": -0.11, "PBEsol": -0.08, "RPBE": -0.07}, {"member": "coincidence interface of RuAl(110) with Ta-terminated WC-type TaN(0001)", "note": "In r²SCAN, on the faces, the cell without the guest is magnetic, which may be an artefact. The clean RuAl parts more easily within itself, so this isn't where the joint would break, and its own atoms may also gain by staying on the other face.", "r²SCAN": -0.1, "PBEsol": -0.07, "RPBE": -0.05}, {"member": "metastable form of the coincidence interface of RuAl(110) with O-terminated α-quartz SiO2(0001)", "note": "The clean interface is only metastable. In r²SCAN, at the interface, the final single point has forces of up to 0.25 eV/Å, so the form may lie somewhat lower. In r²SCAN and RPBE, at the interface, the cell without the guest is magnetic, which may be an artefact. In r²SCAN, PBEsol and RPBE, on the faces, the cell without the guest is magnetic, and the guest can change its moments. The clean RuAl parts more easily within itself, so this isn't where the joint would break, and its own atoms may also gain by staying on the other face. So its faces are metastable, and the value of a guest that disturbs them is unsure by up to about 2.1 eV. The bare oxygen-rich face is far more reactive than a real one, and the lowest way of pairing its oxygens wasn't searched for. The clean interface already has Ru on sites of the crystal's Al (0.5 to 2.6 Å from the plane). Sites here are named by their atoms in the clean cell. So a guest or vacancy in such an atom's place is really on the other sublattice, and its binding includes that antisite's removal, while the other element in its place restores the crystal's order.", "r²SCAN": 0.06, "PBEsol": 0.07, "RPBE": 0.06}, {"member": "coincidence interface of RuAl(110) with O-terminated α-quartz SiO2(0001)", "note": "In r²SCAN, at the interface, the final single point has forces of up to 0.26 eV/Å, so the form may lie somewhat lower. In r²SCAN and RPBE, at the interface, the cell without the guest is magnetic, which may be an artefact. In r²SCAN and RPBE, on the faces, the cell without the guest is magnetic, which may be an artefact. The clean RuAl parts more easily within itself, so this isn't where the joint would break, and its own atoms may also gain by staying on the other face. So its faces are metastable, and the value of a guest that disturbs them is unsure by up to about 1.3 eV. The bare oxygen-rich face is far more reactive than a real one, and the lowest way of pairing its oxygens wasn't searched for. The clean interface already has Ru on sites of the crystal's Al (2.4 to 2.6 Å from the plane). Sites here are named by their atoms in the clean cell. So a guest or vacancy in such an atom's place is really on the other sublattice, and its binding includes that antisite's removal, while the other element in its place restores the crystal's order.", "r²SCAN": 0.57, "PBEsol": 0.47, "RPBE": 0.57}], "agreement": {"margin": 0.05, "all methods": {"on_each_member's_sign": {"agree": 4, "disagree": 0, "too_close_to_tell": 2}, "on_each_pair's_order": {"agree": 13, "disagree": 0, "too_close_to_tell": 2}}, "PBEsol against r²SCAN": {"on_each_member's_sign": {"agree": 5, "disagree": 0, "too_close_to_tell": 1}, "on_each_pair's_order": {"agree": 14, "disagree": 0, "too_close_to_tell": 1}, "mean_difference": 0.00833, "mean_absolute_difference_as_percent_of_the_mean_size": 15.6, "mean_absolute_difference_in_changes_between_members_as_percent_of_their_mean_size": 13.6}, "RPBE against r²SCAN": {"on_each_member's_sign": {"agree": 4, "disagree": 0, "too_close_to_tell": 2}, "on_each_pair's_order": {"agree": 13, "disagree": 0, "too_close_to_tell": 2}, "mean_difference": 0.0133, "mean_absolute_difference_as_percent_of_the_mean_size": 10.0, "mean_absolute_difference_in_changes_between_members_as_percent_of_their_mean_size": 9.4}}}]}